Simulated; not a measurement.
{"property": "binding energies and charge levels of a defect pair", "host": "zinc-blende CdTe", "formula": "CdTe", "space_group": "F-43m", "defect": "Cl on a site of Te next to an interstitial H", "symbol": "Cl_Te–H_i", "method": "The defects' values and the gaps are calculated by DFT, and not measured. The main ones are the hybrid HSE06's, with r²SCAN's beside them where those were obtained. The program is the DFT code (and for some runs version 0.2.0), a plane-wave PAW code, at 420 eV, with one mean-value k-point in each supercell. In every functional the cell is held at r²SCAN's lattice, and the host's sites and the distances between them are r²SCAN's. At each charge r²SCAN relaxed many starts in the small cell (sites, bonds made or broken, spins and random moves), and the best of those in the main cell. HSE06 then relaxed the best few at the charges that might be stable, with further starts where a carrier might settle on one atom. Charged cells have Kumagai and Oba's correction (Phys. Rev. B 89, 195205), by our own code, with the static permittivity. Band edges are the perfect crystal's in the same functional, a hybrid's from a coarse mesh plus r²SCAN's change to a fine one, and they aren't shifted to the measured gap. As a check of the size, r²SCAN's lowest structures were relaxed again in the large cell. There is no spin–orbit coupling, dispersion term or vibrational energy. Each run's spin is collinear and fixed. Open shells with no net spin were tried only on dangling bonds in a covalent crystal, or where some moments had turned over by themselves. Holes on separate anions were mostly tried only with parallel spins, so their net spin is undecided.", "known_error": "Against 60 measured levels of pairs, most of them in Si and none a deep one in an oxide, this method's HSE06 missed by 0.09 eV on average and by at most 0.42, so close levels or spins may be in the wrong order, and 14 of the 60 came out metastable or at or beyond a band's edge. Against 18 measured binding energies HSE06 missed by 0.21 eV on average and by at most 0.74, nearly always binding too strongly. Other functionals' values weren't checked against measurements. Levels in wide-gap oxides and nitrides are probably less sure, since they move with the share of exact exchange. The large cell moved about 95% of r²SCAN's levels and bindings by 0.09 eV or less, though it tends to move a layered host's further. Searching 61 defects again, with three times the random moves, found a lower state in HSE06 for 5 of them, by 0.2 to 0.5 eV, and at 7 of 183 stable charges.", "definitions": "The two parts are nearest neighbours of their kinds of site, and an interstitial lies beside its partner or on an atom beside it. A binding energy is the separate parts' energy less the pair's, so it's positive where they attract. At a fixed charge the parts share it in the cheapest way that their counted states allow, which may leave a hole (h⁺) or an electron (e⁻) to the crystal. At a given Fermi level each has its own stable charge, and electrons come and go at that level. A neutral defect is the lowest of its neutral state and its charged ones with their carriers given to the crystal, at the band's edge or self-trapped. Each charge has the lowest sites, shape and spin that were found for it, so a level may join states on unlike sites. Levels are thermodynamic. Stable charges, structures and unlabelled values are HSE06's. A level at or just beyond an edge is of a localised state, and may lie inside the real gap, above all where HSE06's is too narrow. Another functional's values are for the same charges, from its own valence band, and may lie outside its own gap. They're left out where no such state was obtained in it, or its lowest isn't counted. A state isn't counted if a carrier has over 30% of its weight spread on the far half of the atoms, so shallow, hydrogen-like levels are missing, and such a donor or acceptor shows as charged across the gap. Nor is one in which the host breaks down at an extreme charge, by joining its anions with more holes than the parts bring or by further atoms leaving their sites, though most that have a milder charge's shape do count, as do most pairs with v_O at +2. Such states weren't searched in full. A state's energy is its cell's less the perfect cell's, with its electrons exchanged at the valence band's top and no reservoir for its atoms. Its nearest atoms are in Å from its middle. An atom's moment is the spin in its share of the cell, which can be a neighbour's dangling bond's. A small v is a vacancy.", "notes_with_values_in_HSE06_unless_they_name_another_method": [], "band_gap_eV": {"HSE06": 1.51, "r2SCAN": 1.17}, "binding_energies": {"at_fixed_charge": [{"reaction": "Cl_Te(+1) + H_i(+1) → Cl_Te–H_i(+2)", "binding_eV": {"HSE06": -0.3, "r2SCAN": -0.33, "r2SCAN_in_the_large_cell": -0.33}}, {"reaction": "Cl_Te(+1) + H_i(-1) → Cl_Te–H_i(0)", "binding_eV": {"HSE06": 1.16, "r2SCAN": 1.14, "r2SCAN_in_the_large_cell": 1.15}}], "by_fermi_level_in_HSE06": [{"fermi_level": "the valence band's top", "reaction": "Cl_Te(+1) + H_i(+1) → Cl_Te–H_i(+2)", "binding_eV": {"HSE06": -0.3}}, {"fermi_level": "mid-gap", "reaction": "Cl_Te(+1) + H_i(+1) + 2 e⁻ → Cl_Te–H_i(0)", "binding_eV": {"HSE06": 0.0}}, {"fermi_level": "the conduction band's bottom", "reaction": "Cl_Te(+1) + H_i(-1) → Cl_Te–H_i(0)", "binding_eV": {"HSE06": 1.16}}], "between_neutral_defects_in_HSE06": {"binding_eV": {"HSE06": 1.51}, "with_their_carriers_in_the_crystal": ["Cl_Te(+1)", "H_i(+1)"]}}, "stable_charges_in_HSE06": [2, 0], "charge_transition_levels": [{"transition": "(+2/0)", "above_valence_band_eV": {"HSE06": 0.61, "r2SCAN": 0.28, "r2SCAN_in_the_large_cell": 0.28}, "below_conduction_band_in_HSE06_eV": 0.91}], "parts_alone": {"Cl_Te": {"stable_charges_in_HSE06": [1], "charge_transition_levels": []}, "H_i": {"stable_charges_in_HSE06": [1, -1], "charge_transition_levels": [{"transition": "(+1/-1)", "above_valence_band_eV": {"HSE06": 1.34, "r2SCAN": 1.01, "r2SCAN_in_the_large_cell": 1.01}, "below_conduction_band_in_HSE06_eV": 0.17}], "levels_of_metastable_charges_between": [{"transition": "(0/-1)", "above_valence_band_eV": {"HSE06": 0.88, "r2SCAN": 0.56, "r2SCAN_in_the_large_cell": 0.56}, "below_conduction_band_in_HSE06_eV": 0.63}]}}, "states": [{"method": "HSE06", "charge": 2, "stable_for_fermi_levels_eV": [0.0, 0.61], "net_spin_μB": 0, "structure": "One Cl lies 0.30 Å from a 4-fold site of Te, with 2 Cd at 2.55 to 2.77 Å. One H lies between the sites, with 1 Te at 1.66 Å. Those two atoms are 3.79 Å apart. Of the host's other atoms, these have drawn apart: Cd–Te from 2.84 to 4.12 Å.", "energy_eV": {"HSE06": 5887.606}, "of_which_Kumagai_Oba_correction_eV": 0.319, "nearest_atoms": ["Cl -1.32 1.34 -0.24", "H 1.32 -1.34 0.24", "Te 2.26 -2.29 -0.75", "Cd -0.12 0.09 1.63", "Cd -3.00 2.99 1.22", "Cd 0.60 3.14 -2.38", "Cd -3.19 -0.65 -2.41", "Cd 3.80 -3.82 1.24", "Cd 0.28 -3.83 -2.26", "Cd 3.81 -0.30 -2.25", "Te -1.34 -2.06 2.79", "Te 2.04 1.32 2.79"], "next_state_found": {"method": "HSE06", "higher_by_eV": {"HSE06": 0.03}, "net_spin_μB": 0, "structure": "One Cl lies 0.33 Å from a 4-fold site of Te, with 3 Cd at 2.72 to 2.88 Å and 1 H at 3.22 Å. One H lies between the sites, with 1 Te at 1.66 Å. Those two atoms are 3.22 Å apart. Of the host's other atoms, these have drawn apart: Cd–Te from 2.84 to 4.14 Å."}}, {"method": "HSE06", "charge": 0, "stable_for_fermi_levels_eV": [0.61, 1.51], "net_spin_μB": 0, "structure": "One H lies between the sites, with 2 Cd at 1.88 to 1.89 Å. One Cl lies 0.95 Å from a 4-fold site of Te, with 3 Cd at 2.61 to 3.24 Å and 1 H at 2.81 Å. Those two atoms are 2.81 Å apart.", "energy_eV": {"HSE06": 5888.82}, "of_which_Kumagai_Oba_correction_eV": 0, "nearest_atoms": ["H -1.40 0.07 0.07", "Cl 1.40 -0.07 -0.07", "Cd -1.44 1.40 1.39", "Cd -1.36 -1.27 -1.27", "Cd 2.38 -1.69 1.73", "Cd 2.38 1.73 -1.69", "Te -2.89 -0.01 3.37", "Te -2.89 3.37 -0.02", "Te -2.86 -3.26 0.09", "Te -2.86 0.09 -3.27", "Cd -4.52 -1.64 1.72", "Cd -4.52 1.73 -1.65"], "next_state_found": {"method": "HSE06", "higher_by_eV": {"HSE06": 0.5}, "net_spin_μB": 0, "structure": "One Cd lies between the sites, with 1 H at 1.84 Å, 3 Te at 2.81 to 2.84 Å and 1 Cd at 3.33 Å. One Cl lies 0.46 Å from a 4-fold site of Te, with 3 Cd at 2.75 to 2.76 Å. One H lies between the sites, with 2 Cd at 1.84 to 2.14 Å. A 4-fold site of Cd is empty, 1.18 Å from the Cd, 3.30 Å from the Cl and 3.02 Å from the H."}}], "search": {"charges_tried": [-2, -1, 0, 1, 2, 3, 4], "r2SCAN_relaxations_in_the_small_cell": 409, "r2SCAN_relaxations_in_the_main_cell": 42, "HSE06_relaxations": 5}, "host_crystal": {"lattice": "relaxed in r²SCAN", "primitive_cell_Å": ["3.2787 -3.2787 0.0000", "-3.2787 0.0000 -3.2787", "3.2787 3.2787 0.0000"], "atoms_Å": ["Cd 0.0000 0.0000 0.0000", "Te 1.6394 -1.6394 -1.6393"], "static_permittivity_in_r2SCAN_xx_yy_zz": [10.7, 10.7, 10.7], "supercells": {"small": {"atoms": 64, "nearest_image_Å": 13.1}, "main": {"atoms": 216, "nearest_image_Å": 19.7, "matrix": [[-3, -6, -3], [-3, 0, 3], [-3, 0, -3]], "k_point": [0.23, -0.23, -0.25]}, "large": {"atoms": 304, "nearest_image_Å": 24.1}}}, "run_times": ["search of many r²SCAN relaxations, four at a time, in the small cell, 11 runs (64 to 65 atoms): 2,209 to 6,036 s each on 16 vCPUs (AMD EPYC).", "r²SCAN relaxation, in the main cell, 43 runs: 7 to 35 s each on one H100.", "HSE06 band edges, in the primitive cell (2 atoms): 16 s on 32 vCPUs (AMD EPYC).", "r²SCAN band edges, in the primitive cell, 2 runs (2 atoms): 8 to 29 s each on 32 vCPUs (AMD EPYC).", "HSE06 relaxation, in the main cell, 6 runs: 29 to 39 s each on one H100.", "r²SCAN relaxation, in the large cell, 3 runs: 12 to 21 s each on one H100."]}